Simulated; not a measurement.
{"formula": "Ba12FeSi3S20", "space_group": "Pm", "property": "surface energy and band edges", "of": {"face": "(0 1 2)", "terminations": ["Ba, with 2 Ba at 1.15 Å beneath it as cut", "Ba, with S at 0.13 Å beneath it as cut"]}, "method": {"name": "r²SCAN+rVV10 on a slab", "program": "dft"}, "notes": ["The cut parts a slightly buckled plane of atoms, and a face that ends in the whole plane can have very different values.", "The cut breaks 17.7 Ba–S (3.02 to 3.51 Å) bonds per nm², besides 0.5 Ba–S (3.79 Å) and 0.5 S–S (3.06 Å) contacts, for the two new faces together.", "The slab's two sides differ, so its energy and stress are their means, and any pair of numbers is in the order of the terminations.", "The slab is bare and stoichiometric. A learned potential (PET-OMat) chose its cut.", "The remaining notes are on the crystal's structure and ground state.", "Without a U, the gap in r²SCAN+rVV10 of a compound with moments on an open d shell can be several times too narrow.", "r²SCAN+rVV10 can choose the wrong magnetic order, or give one to a crystal that really has none."], "caution": "Some of these results are doubtful; see the notes after them.", "structure": {"cell": {"a": 8.536, "b": 9.531, "c": 11.88, "beta": 91.11}, "sites": [["Ba", "1a", 0, 0, 0], ["Ba", "1a", 0.2923, 0, 0.4903], ["Ba", "1b", 0.4936, 0.5, 0.4511], ["Ba", "1b", 0.7765, 0.5, 0.9513], ["Ba", "2c", 0.3134, 0.273, 0.792], ["Ba", "2c", 0.4733, 0.2294, 0.1582], ["Ba", "2c", 0.8011, 0.2374, 0.6514], ["Ba", "2c", 0.9656, 0.2696, 0.2947], ["Fe", "1a", 0.7049, 0, 0.3831], ["Si", "1a", 0.5808, 0, 0.8753], ["Si", "1b", 0.0811, 0.5, 0.5718], ["Si", "1b", 0.1962, 0.5, 0.0706], ["S", "1a", 0.0641, 0, 0.7252], ["S", "1a", 0.2095, 0, 0.2382], ["S", "1a", 0.3691, 0, 0.9643], ["S", "1a", 0.5362, 0, 0.6989], ["S", "1a", 0.7581, 0, 0.2007], ["S", "1a", 0.9223, 0, 0.4865], ["S", "1b", 0.0383, 0.5, 0.748], ["S", "1b", 0.2398, 0.5, 0.2472], ["S", "1b", 0.406, 0.5, 0.9804], ["S", "1b", 0.5672, 0.5, 0.71], ["S", "1b", 0.7101, 0.5, 0.2058], ["S", "1b", 0.8693, 0.5, 0.4785], ["S", "2c", 0.0756, 0.3143, 0.0275], ["S", "2c", 0.2007, 0.3142, 0.5308], ["S", "2c", 0.5799, 0.1952, 0.4217], ["S", "2c", 0.7019, 0.1852, 0.918]], "relaxed_in": "r²SCAN+rVV10", "starting_structure": "a calculated one from the Materials Project", "slab": {"atoms": 216, "thickness_A": 30.2, "surface_cell": {"a": 8.54, "b": 22.46, "gamma": 90.6}}}, "values": {"mean_surface_energy_J_per_m2": null, "ionisation_energy_eV": null, "electron_affinity_eV": null}, "ground_state": {"method": "r²SCAN+rVV10", "program": "dft", "energy_above_hull_meV_per_atom": 4, "magnetic_order": "antiferromagnetic"}, "notes_on_the_results": {"notes": ["As cut, the slab has an electric field inside, from a polar cut or from charge that passes between its sides, and it wasn't relaxed. Another termination of this face needn't have one. Such a field tilts a slab's levels, and makes its energy depend on its thickness. So its figures are unreliable, and none is given as a value."], "on_the_method": {"known_error": "None applies, since it gives no value."}}, "run_times": {"this_property": ["The learned potential PET-OMat, first guess at the structure, which DFT may not use (72 atoms): 14 s on 4 vCPUs (AMD EPYC).", "The learned potential PET-OMat, screening and relaxations of candidate slabs, 8 runs: from 12 s (at most 96 atoms) to 8.9 min (at most 200 atoms, 8 faces) on 16 vCPUs, summing to 19 min.", "r²SCAN+rVV10 single point, 21 runs (spin-polarised): from 7.3 min (216 atoms, 6 k-points, cell with vacuum) to 74 min (216 atoms, 21 k-points, cell with vacuum) on 32 vCPUs, summing to 7.4 h.", "r²SCAN+rVV10 single point, 16 runs (spin-polarised): from 69 s (72 atoms, 24 k-points) to 21 min (144 atoms, 12 k-points, cell with vacuum) on 16 vCPUs, summing to 89 min.", "r²SCAN+rVV10 relaxation in a fixed cell, 3 runs (spin-polarised, cell with vacuum): from 5.7 min (72 atoms, 6 k-points, 6 steps) to 7.2 min (144 atoms, 6 k-points, 6 steps) on 16 vCPUs, summing to 19 min.", "r²SCAN+rVV10 relaxation in a fixed cell, 8 runs (spin-polarised, cell with vacuum): from 3.8 min (144 atoms, 4 k-points, 6 steps) to 46 min (216 atoms, 10 k-points, 6 steps) on 32 vCPUs, summing to 2.0 h.", "r²SCAN+rVV10 single point with band energies, 3 runs (spin-polarised): from 21 s (72 atoms, 4 k-points, bands at 1 k-point) to 29 min (144 atoms, 12 k-points, bands at 17 k-points, cell with vacuum) on 16 vCPUs, summing to 30 min.", "r²SCAN+rVV10 single point with band energies, 2 runs (216 atoms, 15 k-points, bands at 9 k-points, spin-polarised, cell with vacuum): 29 to 51 min each on 32 vCPUs (Intel Xeon).", "HSE06 single point with band energies, 2 runs (72 atoms, 4 k-points, bands at 3 k-points, spin-polarised): 3.2 to 3.4 min each on 32 vCPUs (AMD EPYC).", "PBEsol+U single point, 4 runs (72 atoms, 2 k-points, spin-polarised): 44 to 68 s each on 4 vCPUs (AMD EPYC), summing to 3.6 min.", "PBEsol+U search for the lowest filling of the orbitals (72 atoms, 2 k-points, spin-polarised, light settings): 2.0 min on 4 vCPUs (AMD EPYC).", "HSE06 single point (72 atoms, 4 k-points, spin-polarised, cell with vacuum): 15 min on 16 vCPUs (Intel Xeon).", "HSE06 single point, out of memory, 3 runs (144 atoms, spin-polarised, cell with vacuum): from 22 s (3 k-points) to 90 s (4 k-points) on 16 vCPUs, summing to 2.8 min.", "Together these used 393 vCPU-hours.", "These runs were for 9 cuts of its faces together."]}}